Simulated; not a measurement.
{"formula": "C12H20CoN6O8S2", "space_group": "C2/m", "property": "electric field gradients and quadrupole couplings", "method": {"name": "r²SCAN+rVV10", "program": "dft", "known_error": "In our tests on 74 crystals, none a known magnet or with a U, 83 quadrupole couplings lay typically 10% from the measured ones, but small ones can be far off, and in four salts with nearly degenerate d orbitals Fe's Mössbauer splittings were mostly 1.6 to 3 times too large."}, "notes": ["The gradients are for atoms at rest. Vzz is the tensor's principal value of largest size. A coupling is the size of eQVzz/h, for the isotope's tabulated quadrupole moment Q (Stone, IAEA, INDC(NDS)-0833, 2021). A site's number counts its element's sites in the structure's order.", "The gradients are those of the magnetic state, whose order, uneven filling of the orbitals or slight distortion can give a site a gradient or an asymmetry that the structure's symmetry forbids. Where it makes a site's atoms differ, the largest is given. An NQR line leaves out the hyperfine field of that order, which would split it.", "Our tests had no ²H, and no ¹⁴N in a molecule. Where water or a CH₃, NH₃ or NH₄ group turns, a measured coupling is an average, and can be far smaller.", "The remaining notes are on the crystal's structure and ground state.", "Without a U, the gap in r²SCAN+rVV10 of a compound with moments on an open d shell can be several times too narrow.", "r²SCAN+rVV10 can choose the wrong magnetic order, or give one to a crystal that really has none."], "caution": "The crystal's structure or ground state is in some doubt; see the notes after the results.", "values": {"sites": {"Co": {"Vzz_1e21_V_per_m2": 11.8, "asymmetry": 0.74, "Vzz_axis": "at 68° to its shortest bond (to N)", "isotope": "59Co", "quadrupole_coupling_size_MHz": 120, "highest_NQR_line_MHz": 24.3}, "C1": {"Vzz_1e21_V_per_m2": 1.47, "asymmetry": 0.45}, "C2": {"Vzz_1e21_V_per_m2": -2.83, "asymmetry": 0.34}, "C3": {"Vzz_1e21_V_per_m2": -3.19, "asymmetry": 0.09}, "C4": {"Vzz_1e21_V_per_m2": -2.87, "asymmetry": 0.21}, "C5": {"Vzz_1e21_V_per_m2": -2.62, "asymmetry": 0.01}, "C6": {"Vzz_1e21_V_per_m2": -3.03, "asymmetry": 0.15}, "O1": {"Vzz_1e21_V_per_m2": 25.0, "asymmetry": 0.55, "isotope": "17O", "quadrupole_coupling_size_MHz": 15.5, "highest_NQR_line_MHz": 4.41}, "O2": {"Vzz_1e21_V_per_m2": 25.9, "asymmetry": 0.44, "isotope": "17O", "quadrupole_coupling_size_MHz": 16.0, "highest_NQR_line_MHz": 4.65}, "O3": {"Vzz_1e21_V_per_m2": -13.0, "asymmetry": 0.74, "isotope": "17O", "quadrupole_coupling_size_MHz": 8.06, "highest_NQR_line_MHz": 2.22}, "N1": {"Vzz_1e21_V_per_m2": -3.01, "asymmetry": 0.13, "isotope": "14N", "quadrupole_coupling_size_MHz": 1.49, "highest_NQR_line_MHz": 1.16}, "N2": {"Vzz_1e21_V_per_m2": 3.98, "asymmetry": 0.4, "isotope": "14N", "quadrupole_coupling_size_MHz": 1.97, "highest_NQR_line_MHz": 1.67}, "N3": {"Vzz_1e21_V_per_m2": 3.88, "asymmetry": 0.21, "isotope": "14N", "quadrupole_coupling_size_MHz": 1.92, "highest_NQR_line_MHz": 1.54}, "H1": {"Vzz_1e21_V_per_m2": 2.72, "asymmetry": 0.05, "isotope": "2H", "quadrupole_coupling_size_MHz": 0.188, "highest_NQR_line_MHz": 0.143}, "H2": {"Vzz_1e21_V_per_m2": 2.79, "asymmetry": 0.08, "isotope": "2H", "quadrupole_coupling_size_MHz": 0.193, "highest_NQR_line_MHz": 0.148}, "H3": {"Vzz_1e21_V_per_m2": 2.65, "asymmetry": 0.1, "isotope": "2H", "quadrupole_coupling_size_MHz": 0.183, "highest_NQR_line_MHz": 0.142}, "H4": {"Vzz_1e21_V_per_m2": 2.71, "asymmetry": 0.12, "isotope": "2H", "quadrupole_coupling_size_MHz": 0.187, "highest_NQR_line_MHz": 0.146}, "H5": {"Vzz_1e21_V_per_m2": 3.3, "asymmetry": 0.13, "isotope": "2H", "quadrupole_coupling_size_MHz": 0.228, "highest_NQR_line_MHz": 0.178}, "H6": {"Vzz_1e21_V_per_m2": 3.52, "asymmetry": 0.11, "isotope": "2H", "quadrupole_coupling_size_MHz": 0.243, "highest_NQR_line_MHz": 0.189}, "H7": {"Vzz_1e21_V_per_m2": 2.77, "asymmetry": 0.04, "isotope": "2H", "quadrupole_coupling_size_MHz": 0.191, "highest_NQR_line_MHz": 0.146}, "S": {"Vzz_1e21_V_per_m2": 21.4, "asymmetry": 0.11, "isotope": "33S", "quadrupole_coupling_size_MHz": 35.9, "highest_NQR_line_MHz": 18.0}}}, "structure": {"cell": {"a": 16.73, "b": 6.512, "c": 9.972, "beta": 112.3}, "sites": [["Co", "2a", 0, 0, 0], ["C", "4i", 0.1047, 0, 0.4606], ["C", "4i", 0.1845, 0, 0.5921], ["C", "4i", 0.2049, 0, 0.179], ["C", "4i", 0.2466, 0, 0.847], ["C", "4i", 0.2665, 0, 0.5912], ["C", "4i", 0.3278, 0, 0.8448], ["O", "4i", 0.0993, 0, 0.7257], ["O", "4i", 0.4138, 0, 0.7098], ["O", "8j", 0.0314, 0.2339, 0.8825], ["N", "4i", 0.1288, 0, 0.1295], ["N", "4i", 0.1757, 0, 0.7227], ["N", "4i", 0.3374, 0, 0.716], ["H", "4i", 0.1193, 0, 0.3632], ["H", "4i", 0.2357, 0, 0.947], ["H", "4i", 0.2793, 0, 0.4924], ["H", "4i", 0.3856, 0, 0.9425], ["H", "8j", 0.0151, 0.32, 0.1838], ["H", "8j", 0.0639, 0.1794, 0.8269], ["H", "8j", 0.0656, 0.1345, 0.4607], ["S", "4i", 0.3099, 0, 0.246]], "relaxed_in": "r²SCAN+rVV10", "starting_structure": "a measured one from the Crystallography Open Database"}, "ground_state": {"method": "r²SCAN+rVV10", "program": "dft", "energy_above_hull_meV_per_atom": 340, "magnetic_order": "ferromagnetic", "kind_of_order_is_decided_in_this_method": false}, "notes_on_the_results": {"notes": ["By Löwdin's projections, Co's d orbitals hold 7.23 electrons, and dxy + dx²−y² − (dxz + dyz)/2 − dz² is +0.39, with z along the axis of Vzz. These counts move charge from anions to cations, so they compare only between sites with like neighbours, and to about 0.03 electron. A positive imbalance makes Vzz more positive, but uneven p orbitals, which aren't counted, often outweigh it.", "The remaining notes are on the crystal's structure and ground state.", "Its volume ends 7% smaller than in the measured structure from which it began. The calculation leaves out thermal and zero-point expansion.", "The magnetic order is undecided, since the lowest states are too close to rank with confidence."]}, "run_times": {"this_property": ["r²SCAN+rVV10 single point with electric field gradients (49 atoms, 100 k-points, spin-polarised): 2.6 min on 16 vCPUs (Intel Xeon).", "r²SCAN+rVV10 single point (49 atoms, 100 k-points, spin-polarised): 1.9 min on 16 vCPUs (Intel Xeon).", "Together these used 72 vCPU-minutes."]}}